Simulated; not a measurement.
{"series": "W–O pairs in conductors", "what_changes": "the host", "about": "These values are gathered from the members' own records, and the series may have further members that aren't given here. A pair of members is compared in the methods that have both. The methods disagree on it if two put it in opposite orders, each by more than any stated margin, and it's otherwise too close to tell if one is within that margin. Signs are counted likewise. A percentage is null where the mean size is within the margin. Agreement between methods doesn't show that they're right.", "quantities": [{"quantity": "the greatest binding energy among the forms calculated, positive where the two attract, in eV", "methods_and_checks": [{"for": ["Al, with W (in place of Al) and O (between the sites)"], "about": "Plane-wave PAW DFT in VASP 6.6.1, at 0 K and with no zero-point energy, in one periodic supercell of the ideal crystal. The learned potential PET-MAD proposed starts, and r²SCAN relaxed them. PBEsol and RPBE are single points on those structures, scaled to each one's own volume, and might themselves prefer others. r²SCAN is corrected to a denser k-mesh, on which the other two ran self-consistently. All three share r²SCAN's correction for elastic images. Against five measured pairs of substitutional metals in Cu and Ag, r²SCAN's mean error is 0.03 eV (29%), and it missed our mark on their differences, so close members may be out of order. It binds six measured pairs with interstitial guests in Nb and Ta 8 to 80% too weakly, which met our mark for two interstitials, and missed it for an interstitial with a substitutional guest. Compounds haven't been checked. In three tests in Al and Cu, a larger cell moved r²SCAN's values by 0.001 to 0.08 eV (2 to 60%)."}, {"for": ["Cu, with W (in place of Cu) and O (between the sites)", "CuAl₂, with W (in place of Al) and O (between the sites)", "Mo, with W (in place of Mo) and O (between the sites)", "Ru, with W (in place of Ru) and O (between the sites)"], "about": "Plane-wave PAW DFT in VASP 6.6.1, at 0 K and with no zero-point energy, in one periodic supercell of the ideal crystal. The learned potential PET-MAD proposed starts, and r²SCAN relaxed them. PBEsol and RPBE are single points on those structures, scaled to each one's own volume, and might themselves prefer others. All three share r²SCAN's corrections for a denser k-mesh and for elastic images. Against five measured pairs of substitutional metals in Cu and Ag, r²SCAN's mean error is 0.03 eV (29%), and it missed our mark on their differences, so close members may be out of order. It binds six measured pairs with interstitial guests in Nb and Ta 8 to 80% too weakly, which met our mark for two interstitials, and missed it for an interstitial with a substitutional guest. Compounds haven't been checked. In three tests in Al and Cu, a larger cell moved r²SCAN's values by 0.001 to 0.08 eV (2 to 60%)."}], "members": [{"member": "Al, with W (in place of Al) and O (between the sites)", "note": "r²SCAN's are 4.31 Å apart. Its own record lists doubts.", "r²SCAN": 0.048, "PBEsol": 0.044, "RPBE": 0.041}, {"member": "Cu, with W (in place of Cu) and O (between the sites)", "note": "r²SCAN's are 1.90 Å apart.", "r²SCAN": 0.659, "PBEsol": 0.695, "RPBE": 0.726}, {"member": "CuAl₂, with W (in place of Al) and O (between the sites)", "note": "r²SCAN's are 3.59 Å apart. Its own record lists doubts.", "r²SCAN": 0.212, "PBEsol": 0.164, "RPBE": 0.186}, {"member": "Mo, with W (in place of Mo) and O (between the sites)", "note": "r²SCAN's are 4.85 Å apart.", "r²SCAN": 0.01, "PBEsol": 0.005, "RPBE": 0.008}, {"member": "Ru, with W (in place of Ru) and O (between the sites)", "note": "r²SCAN's are 1.92 Å apart. Its own record lists doubts.", "r²SCAN": 0.378, "PBEsol": 0.359, "RPBE": 0.357}], "agreement": {"margin": 0.02, "all methods": {"on_each_member's_sign": {"agree": 4, "disagree": 0, "too_close_to_tell": 1}, "on_each_pair's_order": {"agree": 10, "disagree": 0}}, "PBEsol against r²SCAN": {"on_each_member's_sign": {"agree": 4, "disagree": 0, "too_close_to_tell": 1}, "on_each_pair's_order": {"agree": 10, "disagree": 0}, "mean_difference": -0.008, "mean_absolute_difference_as_percent_of_the_mean_size": 8.6, "mean_absolute_difference_in_changes_between_members_as_percent_of_their_mean_size": 11.2}, "RPBE against r²SCAN": {"on_each_member's_sign": {"agree": 4, "disagree": 0, "too_close_to_tell": 1}, "on_each_pair's_order": {"agree": 10, "disagree": 0}, "mean_difference": 0.0022, "mean_absolute_difference_as_percent_of_the_mean_size": 9.4, "mean_absolute_difference_in_changes_between_members_as_percent_of_their_mean_size": 12.6}}}, {"quantity": "the binding energy of the closest form calculated (r²SCAN's lowest of any within 0.15 Å of the least distance), positive where the two attract, in eV", "methods_and_checks": [{"for": ["Al, with W (in place of Al) and O (between the sites)"], "about": "Plane-wave PAW DFT in VASP 6.6.1, at 0 K and with no zero-point energy, in one periodic supercell of the ideal crystal. The learned potential PET-MAD proposed starts, and r²SCAN relaxed them. PBEsol and RPBE are single points on those structures, scaled to each one's own volume, and might themselves prefer others. r²SCAN is corrected to a denser k-mesh, on which the other two ran self-consistently. All three share r²SCAN's correction for elastic images. Against five measured pairs of substitutional metals in Cu and Ag, r²SCAN's mean error is 0.03 eV (29%), and it missed our mark on their differences, so close members may be out of order. It binds six measured pairs with interstitial guests in Nb and Ta 8 to 80% too weakly, which met our mark for two interstitials, and missed it for an interstitial with a substitutional guest. Compounds haven't been checked. In three tests in Al and Cu, a larger cell moved r²SCAN's values by 0.001 to 0.08 eV (2 to 60%)."}, {"for": ["Cu, with W (in place of Cu) and O (between the sites)", "CuAl₂, with W (in place of Al) and O (between the sites)", "Mo, with W (in place of Mo) and O (between the sites)", "Ru, with W (in place of Ru) and O (between the sites)"], "about": "Plane-wave PAW DFT in VASP 6.6.1, at 0 K and with no zero-point energy, in one periodic supercell of the ideal crystal. The learned potential PET-MAD proposed starts, and r²SCAN relaxed them. PBEsol and RPBE are single points on those structures, scaled to each one's own volume, and might themselves prefer others. All three share r²SCAN's corrections for a denser k-mesh and for elastic images. Against five measured pairs of substitutional metals in Cu and Ag, r²SCAN's mean error is 0.03 eV (29%), and it missed our mark on their differences, so close members may be out of order. It binds six measured pairs with interstitial guests in Nb and Ta 8 to 80% too weakly, which met our mark for two interstitials, and missed it for an interstitial with a substitutional guest. Compounds haven't been checked. In three tests in Al and Cu, a larger cell moved r²SCAN's values by 0.001 to 0.08 eV (2 to 60%)."}], "members": [{"member": "Al, with W (in place of Al) and O (between the sites)", "note": "r²SCAN's are 2.18 Å apart. Its own record lists doubts.", "r²SCAN": -0.805, "PBEsol": -0.743, "RPBE": -0.736}, {"member": "Cu, with W (in place of Cu) and O (between the sites)", "note": "r²SCAN's are 1.90 Å apart.", "r²SCAN": 0.659, "PBEsol": 0.695, "RPBE": 0.726}, {"member": "CuAl₂, with W (in place of Al) and O (between the sites)", "note": "r²SCAN's are 2.22 Å apart. Its own record lists doubts.", "r²SCAN": -0.823, "PBEsol": -0.675, "RPBE": -0.673}, {"member": "Mo, with W (in place of Mo) and O (between the sites)", "note": "r²SCAN's are 2.05 Å apart.", "r²SCAN": -0.139, "PBEsol": -0.114, "RPBE": -0.102}, {"member": "Ru, with W (in place of Ru) and O (between the sites)", "note": "r²SCAN's are 1.92 Å apart. Its own record lists doubts.", "r²SCAN": 0.378, "PBEsol": 0.359, "RPBE": 0.357}], "agreement": {"margin": 0.02, "all methods": {"on_each_member's_sign": {"agree": 5, "disagree": 0}, "on_each_pair's_order": {"agree": 9, "disagree": 0, "too_close_to_tell": 1}}, "PBEsol against r²SCAN": {"on_each_member's_sign": {"agree": 5, "disagree": 0}, "on_each_pair's_order": {"agree": 9, "disagree": 0, "too_close_to_tell": 1}, "mean_difference": 0.0504, "mean_absolute_difference_as_percent_of_the_mean_size": 10.3, "mean_absolute_difference_in_changes_between_members_as_percent_of_their_mean_size": 8.9}, "RPBE against r²SCAN": {"on_each_member's_sign": {"agree": 5, "disagree": 0}, "on_each_pair's_order": {"agree": 9, "disagree": 0, "too_close_to_tell": 1}, "mean_difference": 0.0604, "mean_absolute_difference_as_percent_of_the_mean_size": 12.3, "mean_absolute_difference_in_changes_between_members_as_percent_of_their_mean_size": 9.0}}}]}